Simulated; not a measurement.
{"formula": "YbC2", "space_group": "I4/mmm", "property": "Bader charges", "method": {"name": "r²SCAN, with Bader's analysis of the density", "program": "our DFT code", "known_error": "In our tests on over 100 crystals, our DFT code's and VASP's mean charges of an element differed by 0.01 e in the median, and by about 0.3 e at most, in perchlorates, where our DFT code's match a calculation with all the electrons."}, "notes": ["A Bader charge is not an oxidation state: in a salt it's usually smaller, and in an alloy it also counts how the atoms share the space.", "Our own script averages the atoms' charges, and gives any maximum of the density on a bond between two like atoms of a non-metal or metalloid to those atoms.", "Electrons between the atoms, as in an electride, count as an atom's unless the density has a maximum there.", "The values leave out spin–orbit coupling.", "The remaining notes are on the crystal's structure and ground state.", "r²SCAN binds trivalent Yb too weakly, by about 0.6 eV for each Yb atom beyond its usual error, and divalent YbCl₂ by 0.4, in our tests against measurement. It also puts Yb's filled 4f levels too high, which narrows the gap of a compound of divalent Yb or closes it."], "caution": "The crystal's structure or ground state is in some doubt; see the notes after the results.", "values": {"mean_charges_e": {"Yb": 1.73, "C": -0.86}, "mean_basin_volumes_Å3": {"Yb": 14.1, "C": 13.9}}, "structure": {"cell": {"a": 3.682, "c": 6.177}, "sites": [["Yb", "2a", 0, 0, 0], ["C", "4e", 0, 0, 0.397]], "relaxed_in": "r²SCAN", "starting_structure": "a calculated one from the Materials Project"}, "ground_state": {"method": "r²SCAN", "program": "our DFT code", "energy_above_hull_meV_per_atom": 3, "magnetic_order": "ferromagnetic", "kind_of_order_is_decided_in_this_method": false}, "notes_on_the_results": {"notes": ["The remaining notes are on the crystal's structure and ground state.", "The magnetic order is undecided, since the lowest states are too close to rank with confidence. DFT often gives a metal weak moments that the real one lacks, so this one's may not be real.", "Spin–orbit coupling takes the ground state's density of states at the Fermi level from 1.06 to 1.80 per eV per atom. So large a change may come from a sharp peak, and is then unreliable.", "Spin–orbit coupling takes the ground state's largest spin moment from 0.28 to 0.17 μB."]}, "run_times": {"this_property": ["Our DFT code, r²SCAN single point with Bader charges (3 atoms, 5,488 k-points, spin-polarised): 45 s on 4 vCPUs (AMD EPYC)."]}}